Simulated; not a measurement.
{"step": "Ru(C6H6)(chd)* → Ru(cyclo[CH2CHCHCHCHCH])(C6H6)* + H*", "covered_by": "Ru*, 36 in the cell, or 22.3 a nm²", "abbreviations": {"chd": "1,3-cyclohexadiene, C6H8", "C6H6": "benzene, C6H6"}, "face": "RuAl(100)", "about": "Part of a network of reactions for the thermal atomic layer deposition of RuAl on itself. The slab was cut from the crystal at rev-vdW-DF2's lattice (a = 2.993 Å), and is 8.8 Å thick, with its lowest 57% of atoms held and Al outermost. In rev-vdW-DF2 it had the lowest surface energy of 8 endings of 5 low-index faces that aren't polar, each in its smallest cell, at chemical potentials midway between those of the film's equilibria with its two neighbouring solids. In rev-vdW-DF2's tests of this slab with Cl, CO and an adatom, a finer k-mesh than the energies' moved an energy of adsorption by up to 0.02 eV (0.9%), a wider cell (where the site was the same) by 0.02 eV (0.9%), and more held layers by 0.02 eV (1.2%), where the percentages are of those energies' mean size.", "method": "Plane-wave PAW DFT in our DFT code. rev-vdW-DF2 made the structures and vibrations, from starts that learned potentials proposed, and r²SCAN+rVV10, optB88-vdW and RPBE are single points on those structures. optB88-vdW is close kin to rev-vdW-DF2, so their agreement shows little. RPBE has no dispersion, so it binds large fragments too weakly, to the slab and to each other. A star marks what is adsorbed. Energies are electronic, with no zero-point energy unless they say so. PET-MAD ran with D3 dispersion. The slab is Al72Ru54, with its lowest 72 atoms held, in a cell of 1.61 nm² by 30 Å, with a dipole correction. Its k-mesh is 2×2 shifted for structures and 3×3 for energies, which are extrapolated from a Gaussian smearing of 0.2 eV. Each energy had a search for lower electronic states. rev-vdW-DF2's also tested for a magnet, and the other methods have spin only where it found one. In a bond or a structure the slab's atoms are marked (s) and the layer's (l), and z is from the slab's highest atom under the layer alone. Atoms count as bonded within 1.22 times the sum of their covalent radii plus 0.1 Å, and hollows of different stacking aren't told apart. Wavenumbers are with the slab held still, so by the reduced mass the stretch of a bond to one of its atoms is too low, by up to about half where that atom is much the lighter. The layer is held still too, so the stretch of a heavy atom's bond to one of its light atoms can be several times too low. The layer serves as the surface. Its atoms stay near their places in the lowest arrangement found in which all touch the slab, and none of the slab's moves by over about 1.8 Å. Each energy is taken against that layer alone. Whatever the equation names is added to the whole layer. Whether such a layer would form, or last at a process's temperature, isn't tested here. Each reactant and product is at its lowest found, in a cell of its own with the whole layer. But Ru(C6H6)(chd)* was sought by landing the free molecule, so a lower form may lie behind a barrier. A path may pass through such a form, and the values still count from the given one.", "the_layer_alone_in_rev-vdW-DF2": {"copies_by_their_bonds": {"Ru to 4 Al and 1 Ru": 18, "Ru to 1 Al": 10, "no bond to the slab": 8}, "contacts_of_bonding_length_between_copies": {"Ru–Ru": 124}}, "search": "The learned potential PET-MAD began 18 scans and 40 guesses with the bonds half made, and refined the lowest. Another search began from a low pose of Ru(C6H6)(chd)* that DFT had relaxed. DFT tried only the lowest few paths, and a lower one may exist. Moves between sites are taken to be faster than the step.", "known_errors": ["Against 15 barriers of small molecules on Ru, Rh, Ir and NiAl, derived from measurements (three are those of functionals that match molecular beams, one of them RPBE), the mean absolute error was 0.41 eV (46% of the mean size) in rev-vdW-DF2, 0.50 (55%) in r²SCAN+rVV10, 0.35 (39%) in optB88-vdW and 0.16 (18%) in RPBE. On average rev-vdW-DF2 put the 7 from the gas 0.56 eV (77%) too low, the 5 splittings on the surface 0.29 eV (31%) too low and the 3 recombinations 0.28 eV (22%) too high. In rev-vdW-DF2, 29 differences between them of over 0.2 eV (0.87 on average) were 58% off, and 86% had the right sign. So rev-vdW-DF2 missed our pass mark (0.2 eV and 25%, with differences under 50% off and 85% right in sign). RPBE met it. Trends between faces are barely tested. No measured case had a halogen, a precursor or a large ligand, or was on Mo or a silicide.", "In all 26 whole reactions that were checked against tabulated enthalpies (of metal halides, carbonyls and RuO₄), all four methods put the way from the gaseous precursor to the film too far uphill, by a mean 1.6 to 1.9 eV a molecule (47% to 57% of the mean size). Their spread doesn't show this error, and how it's shared among the steps is unknown.", "That check is of clean faces. Among spectators only two values were checked, water's binding among O on Ru and CO's barrier to burning among O on Rh (with 0.44 of a layer, against the measured 0.5), and the mean absolute error was 0.18 eV (20% of the mean size) in rev-vdW-DF2, 0.33 (37%) in r²SCAN+rVV10, 0.18 (21%) in optB88-vdW and 0.27 (30%) in RPBE. These are too few for a pass.", "A lower arrangement may exist. A fragment that is no step's reactant has seldom had such a start.", "Of 161 random states and tops on covered faces, a search twice as long from another seed found one lower by over 0.1 eV for 29 (18%), by 1.12 eV at most, and only a higher one for 25. It found one for 1 of the 2 that had none.", "In 14 random cases with no spin in the narrower cells, VASP's r²SCAN+rVV10 gave the saddles' heights over their two ends within 0.008 eV of this program's on average (1.0% of their mean size), and 0.04 eV at worst."], "outcome": "The top is a saddle that was converged on DFT's forces, with a negative curvature along its mode. DFT relaxations from its two sides gave the structures before and after it. Those could stop at 0.05 eV/Å, so either may be a shelf and no true minimum.", "top_above_the_reactants_eV": {"covered": {"rev-vdW-DF2": 0.07, "r²SCAN+rVV10": 0.06, "optB88-vdW": 0.11, "RPBE": 0.13, "range": "0.07 eV, of values near zero (0.05 eV without RPBE)"}, "clean": {"rev-vdW-DF2": 0.76, "r²SCAN+rVV10": 0.98, "optB88-vdW": 0.8, "RPBE": 1.12}}, "top_above_the_free_molecule_eV": {"covered": {"rev-vdW-DF2": -6.79, "r²SCAN+rVV10": -6.88, "optB88-vdW": -6.53, "RPBE": -3.75, "range": "3.13 eV, 52% of their mean size (0.35 eV without RPBE)", "signs": "agree"}, "clean": {"rev-vdW-DF2": 0.12, "r²SCAN+rVV10": 0.3, "optB88-vdW": 0.05, "RPBE": 1.33}}, "rise_of_the_top_from_the_clean_face_eV": {"rev-vdW-DF2": -6.91, "r²SCAN+rVV10": -7.18, "optB88-vdW": -6.57, "RPBE": -5.08, "range": "2.10 eV, 33% of their mean size (0.61 eV without RPBE)", "signs": "agree"}, "rates": {"about": "By transition-state theory, at kT/h over the highest in free energy of the top and the two sides, with no tunnelling, diffusion or count of equivalent paths. Where two fragments meet, a constant is per site, and is to be multiplied by both coverages. The adsorbate's atoms vibrate harmonically on a rigid slab, with imaginary modes and those under 50 cm⁻¹ raised to that, which understates the entropy of what is loosely bound. They leave out the layer's own vibrations and the entropy of its arrangements. The products apart have no energy here, so no rise to them is counted.", "°C": [200, 300, 400], "forward": {"rev-vdW-DF2_zero_point_change_to_the_top_eV": -0.1, "rev-vdW-DF2_prefactor_over_the_top_at_300_°C_per_s": "4.1e+12", "log10_rate_constant_per_s": {"rev-vdW-DF2": [12.9, 12.9, 12.9], "r²SCAN+rVV10": [13.0, 13.0, 12.9], "optB88-vdW": [12.4, 12.5, 12.6], "RPBE": [12.3, 12.4, 12.5], "range": [0.7, 0.6, 0.4], "range_without_RPBE": [0.6, 0.5, 0.3]}}, "from_the_gas": {"about": "Of an ideal gas that is trapped at every collision, and then either leaves or takes this step, on 15 sites a nm².", "collisions_per_site_and_s_at_10_Pa": [5000.0, 4600.0, 4200.0], "log10_chance_per_collision": {"rev-vdW-DF2": [0.0, 0.0, 0.0], "r²SCAN+rVV10": [0.0, 0.0, 0.0], "optB88-vdW": [0.0, 0.0, 0.0], "RPBE": [0.0, 0.0, 0.0], "range": [0.0, 0.0, 0.0], "range_without_RPBE": [0.0, 0.0, 0.0]}}}, "in_rev-vdW-DF2": {"apart": {"Ru(C6H6)(chd)*": "Ru to 5 Ru; C to 1 Ru (×9); H to 1 Ru; C to 2 Ru"}, "along_the_path": {"before": {"eV_against_the_top_on_the_structures_mesh": -0.06, "parting_C11–H12_Å": 1.19, "bonded": "Ru to 5 Ru; C to 1 Ru (×9); H to 1 Ru; C to 2 Ru"}, "top": {"eV_against_the_top_on_the_structures_mesh": 0.0, "parting_C11–H12_Å": 1.45, "bonded": "Ru to 5 Ru; C to 1 Ru (×9); H to 1 Ru; C to 2 Ru"}, "after": {"eV_against_the_top_on_the_structures_mesh": -0.43, "parting_C11–H12_Å": 2.77, "bonded": "Ru to 5 Ru; C to 1 Ru (×9); H to 2 Ru; C to 2 Ru"}}, "at_the_top": {"bonds_to_the_slab_Å": {"Ru1–Ru(l)": [2.34, 2.35, 2.87, 2.92, 3.02], "C2–Ru(l)": [2.15], "C4–Ru(l)": [2.34], "C11–Ru(l)": [2.3], "H12–Ru(l)": [1.77], "C14–Ru(l)": [2.24], "C16–Ru(l)": [2.14], "C18–Ru(l)": [2.17], "C20–Ru(l)": [2.44], "C22–Ru(l)": [2.14], "C24–Ru(l)": [2.17], "C26–Ru(l)": [2.45, 2.53]}, "own_bonds_Å": {"C2–C4": 1.44, "Ru1–C6": 2.13, "C4–C6": 1.49, "C6–C8": 1.54, "C8–C11": 1.53, "C2–C14": 1.47, "C11–C14": 1.45, "C16–C18": 1.47, "Ru1–C20": 2.39, "C18–C20": 1.45, "C20–C22": 1.47, "C22–C24": 1.47, "C16–C26": 1.45, "C24–C26": 1.44}, "bader_charge_e": -0.82, "bader_charges_e": {"Ru1": 0.19, "C2": -0.13, "C4": -0.12, "C6": -0.14, "C8": 0.06, "C11": -0.08, "C14": -0.12, "C16": -0.12, "C18": -0.11, "C20": -0.17, "C22": -0.11, "C24": -0.12, "C26": -0.12}, "work_function_eV": {"the_layer_alone": 5.03, "with_it": 3.96}, "moment_of_the_cell_μB": {"the_layer_alone": 4.89, "with_it": 3.11}, "wavenumbers_cm-1": "542i 81 100 102 113 139 151 160 186 195 269 293 297 317 340 402 420 447 473 503 509 533 539 554 565 607 632 732 751 756 767 806 812 822 824 826 835 855 887 891 896 907 939 965 978 1032 1039 1052 1073 1087 1088 1115 1120 1169 1202 1250 1277 1292 1298 1325 1339 1345 1349 1366 1373 1398 1417 1513 2584 2856 2878 2956 2960 2997 3013 3019 3023 3029 3031 3047 3081", "structure_Å": "Ru1 0.00 0.00 4.33; C2 -2.55 -3.32 5.22; H3 -2.70 -4.35 5.57; C4 -1.23 -2.75 5.23; H5 -0.40 -3.44 5.39; C6 -0.99 -1.34 5.66; H7 -0.18 -1.37 6.42; C8 -2.24 -0.68 6.25; H9 -2.13 0.41 6.35; H10 -2.41 -1.08 7.28; C11 -3.52 -1.01 5.47; H12 -3.17 -0.15 4.35; H13 -4.41 -0.48 5.83; C14 -3.71 -2.42 5.19; H15 -4.69 -2.87 5.42; C16 3.75 2.65 5.22; H17 4.74 2.53 5.68; C18 2.87 1.48 5.25; H19 3.26 0.57 5.71; C20 1.43 1.66 5.28; H21 0.87 0.93 5.94; C22 0.85 3.01 5.20; H23 -0.13 3.13 5.69; C24 1.74 4.17 5.22; H25 1.36 5.09 5.69; C26 3.17 3.97 5.23; H27 3.81 4.81 5.52; Ru(l) 0.33 0.67 1.51; Ru(l) 0.37 2.74 3.14; Ru(l) -1.84 0.67 3.04; Ru(l) 2.45 0.95 3.18; Ru(l) 0.52 -1.66 2.76; Ru(l) -2.02 -3.46 3.15; Ru(l) -3.78 -1.37 3.21; Ru(l) 4.22 2.96 3.16; Ru(l) 2.12 4.77 3.16"}}, "notes": ["Ru(C6H6)(chd)* is bound differently on the clean face (no bond to the slab), so the two faces' values are of unlike states.", "The two faces' tops are bound in unlike ways, so their difference includes a change of path."], "doubts": ["Some of these results are doubtful; see the notes after them."], "notes_on_the_results": {"doubts": ["Ru(C6H6)(chd)* moves distant atoms of the slab or the layer by up to 0.56 Å, so its energy may include a change of the face itself.", "Ru(C6H6)(chd)* has a moment in r²SCAN+rVV10 that differs from rev-vdW-DF2's by over 2 μB, so that energy may include the slab's own magnetism.", "Ru(C6H6)(chd)* has a ring that lies on the surface, and holds its Ru by only one carbon, so it's well on the way to splitting.", "On PET-MAD 16 of 112 starts of Ru(C6H6)(chd)* broke up, so it may split as it lands. Its state is only the lowest that stayed whole.", "The top moves distant atoms of the slab or the layer by up to 0.56 Å, so its energy may include a change of the face itself.", "The top has a moment in r²SCAN+rVV10 that differs from rev-vdW-DF2's by over 2 μB, so that energy may include the slab's own magnetism.", "The layer alone has a moment in r²SCAN+rVV10 and RPBE that differs from rev-vdW-DF2's by over 2 μB, so that energy may include the slab's own magnetism."]}, "run_times": ["a search for a fragment's layers with the learned potential PET-MAD (164 atoms): 3,886 s on 16 vCPUs (AMD EPYC).", "anneals by molecular dynamics, and relaxations with a learned potential, and not DFT (162 atoms): 92 s on one shared H100.", "relaxations with a learned potential, and not DFT (162 atoms): 1 s on one shared H100.", "rev-vdW-DF2 relaxation of a slab in our DFT code, 4 runs (162 atoms): 784 to 1,100 s each on 16 vCPUs (AMD EPYC, Intel Xeon).", "rev-vdW-DF2 single point on a slab in our DFT code, with a search for lower electronic states, 3 runs (162 to 189 atoms): 1,532 to 6,547 s each on 32 vCPUs (AMD EPYC, Intel Xeon).", "a search for a fragment's poses with the learned potential PET-MAD (189 atoms): 1,897 s on 16 vCPUs (AMD EPYC).", "a search for a step's saddles with the learned potential PET-MAD, 3 runs (189 atoms): 1,750 to 4,045 s each on 16 vCPUs (AMD EPYC, Intel Xeon).", "rev-vdW-DF2 search for a saddle and its ends in our DFT code, with the learned potential PET-MAD choosing the steps, 3 runs (189 atoms): 4,338 to 17,251 s each on 16 vCPUs (AMD EPYC, Intel Xeon).", "r²SCAN+rVV10 single point on a slab in our DFT code, with a search for lower electronic states, 2 runs (162 to 189 atoms): 793 to 1,319 s each on 32 vCPUs (AMD EPYC).", "optB88-vdW single point on a slab in our DFT code, with a search for lower electronic states, 2 runs (162 to 189 atoms): 394 to 504 s each on 32 vCPUs (AMD EPYC).", "RPBE single point on a slab in our DFT code, with a search for lower electronic states, 2 runs (162 to 189 atoms): 288 to 304 s each on 32 vCPUs (AMD EPYC).", "rev-vdW-DF2 single point on a slab in our DFT code, with a search for lower electronic states (162 atoms): 804 s on 16 vCPUs (Intel Xeon).", "rev-vdW-DF2 force constants of an adsorbate by finite differences in our DFT code, 5 runs (189 atoms): 3,330 to 4,741 s each on 16 vCPUs (AMD EPYC, Intel Xeon)."]}